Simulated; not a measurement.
{"formula": "Ca2SiF8", "space_group": "C2/m", "property": "relaxed structure and formation energy", "method": {"name": "r²SCAN", "program": "dft", "known_error": "On oxides and halides in our tests, it missed measured formation enthalpies by 0.07 eV per atom and volumes by 1% on average. Its competing phases and elements may have used any of our builds. Put on one zero, their energies agreed within 0.13 meV per atom in nine of ten, but about one magnetic run in fifty ended in another state."}, "notes": ["A learned potential took the relaxation's first steps, and DFT finished it. No distortion of lower symmetry was looked for, except any that an order of spins or orbitals brings, so the crystal may be unstable against one.", "The hull is built from a list of measured and predicted phases of these elements, in the same method. Most of those were relaxed by a learned potential and then loosely by DFT, which in a few left the potential's cell as it was.", "A label such as F1 counts that element's sites, in the structure's order.", "The formation energy is relative to fcc Ca, diamond Si and F₂ molecules.", "Our list of phases has no other structure of this formula, so none was compared.", "The gap of a halide in r²SCAN is typically 25 to 35% too narrow, by our tests."], "structure": {"cell": {"a": 9.183, "b": 7.021, "c": 4.434, "beta": 109.47}, "sites": [["Ca", "4i", 0.3373, 0, 0.6474], ["Si", "2a", 0, 0, 0], ["F", "4i", 0.1127, 0, 0.7777], ["F", "4i", 0.4059, 0, 0.1948], ["F", "8j", 0.1168, 0.1705, 0.2411]], "relaxed_in": "r²SCAN", "before_relaxation": {"source": "a calculated one from the Alexandria database", "space_group": "C2/m", "cell": {"a": 9.311, "b": 7.137, "c": 4.496, "beta": 109.32}, "sites": [["Ca", "4i", 0.3385, 0, 0.6507], ["Si", "2a", 0, 0, 0], ["F", "4i", 0.1134, 0, 0.7794], ["F", "4i", 0.4072, 0, 0.1975], ["F", "8j", 0.1164, 0.1701, 0.2411]]}}, "values": {"formation_energy_eV_per_atom": -3.884, "energy_above_hull_meV_per_atom": 16, "cohesive_energy_eV_per_atom": 5.33, "band_gap_eV": 8.2, "gap_is_direct": true, "least_direct_gap_eV": 8.2, "density_g_per_cm3": 3.21, "volume_Å3_per_atom": 12.25, "magnetic_order": "none", "dimensions_of_bonding": 3, "is_polar": false, "nearest_neighbours_Å": {"Si–F": 1.65, "Ca–F": 2.22}, "neighbours": {"Ca": "8 F at 2.22 to 2.52 Å [CaF₈ triangular dodecahedron]", "Si": "6 F (2 at 1.65 and 4 at 1.72 Å) [SiF₆ octahedron]", "F1": "1 Si at 1.65 Å and 1 Ca at 2.32 Å", "F2": "3 Ca (1 at 2.22 and 2 at 2.30 Å)", "F3": "1 Si at 1.72 Å and 2 Ca at 2.37 and 2.52 Å"}, "shortest_distances_of_other_pairs_Å": {"Ca–Si": 3.45, "Ca–Ca": 3.53}, "lowest_mixture_of_other_formulas": [{"formula": "CaSiF6", "space_group": "R-3", "share_of_atoms": 0.727, "formation_energy_eV_per_atom": -3.77, "structure_is_by_analogy": true}, {"formula": "CaF2", "space_group": "Fm-3m", "share_of_atoms": 0.273, "formation_energy_eV_per_atom": -4.245, "structure_is_from": "the Materials Project"}], "energy_above_that_mixture_meV_per_atom": 16}, "notes_on_the_results": {"notes": ["Through its 8 F, Ca shares edges with 4 Ca and 1 Si, and corners with 2 Ca and 3 Si. Through its 6 F, Si shares edges with 2 Ca, and corners with 6 Ca.", "No moments survive from a start with parallel spins.", "The band gap is direct, at Γ."]}, "run_times": {"relaxation_and_ground_state": ["The learned potential PET-MAD, first guess at the structure, which DFT may not use (11 atoms): 15 s on 4 vCPUs (AMD EPYC).", "r²SCAN single point, 2 runs (11 atoms): 12 s (75 k-points, spin-polarised) and 12 s (288 k-points) on 4 vCPUs (AMD EPYC).", "r²SCAN relaxation (11 atoms, 75 k-points, 5 steps): 9 s on 4 vCPUs (AMD EPYC).", "r²SCAN single point with band energies, 2 runs (11 atoms, 75 k-points): 6 s (bands at 21 k-points) and 21 s (bands at 132 k-points) on 4 vCPUs (AMD EPYC).", "Together these used 5.0 vCPU-minutes."]}}